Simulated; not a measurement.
{"material": "amorphous Ti₇₈Zr₂₂ oxide", "nominal_atomic_percent": {"O": 66.67, "Ti": 26.0, "Zr": 7.33}, "how_its_cells_were_made": "The learned potential PET-MAD-S 1.6 cooled 6 melts of about 100 atoms (starting temperature 2900 to 3300 K) at 63 to 74 K/ps, with its pressure corrected to DFT's, to 45% of their starting temperature, and then to 300 K in a few ps. VASP, in r²SCAN+rVV10 without spin, then relaxed each glass's atoms and volume at 0 K. Springs kept the hot anions from pairing. So fast a quench leaves more disorder than a real glass has, and the composition may really crystallise or unmix.", "cell": "Number 5 of 6. One cell's values scatter about the glass's.", "atoms_in_the_cell": {"O": 68, "Ti": 26, "Zr": 8}, "structure": {"method": "A learned potential's quench, last relaxed in r²SCAN+rVV10 by our DFT code.", "cubic_cell_side_angstrom": 10.592, "positions_angstrom": {"O": [[8.37, 4.42, 5.26], [4.25, 1.02, 5.84], [2.55, 7.29, 10.34], [2.1, 7.95, 2.11], [3.78, 2.75, 7.99], [0.13, 2.18, 4.07], [0.27, 4.9, 5.63], [9.94, 8.09, 1.95], [6.55, 0.33, 7.13], [4.47, 2.28, 2.29], [4.47, 0.31, 8.34], [3.06, 6.59, 4.53], [5.17, 10.42, 1.92], [1.48, 4.45, 3.23], [6.69, 5.27, 0.8], [4.37, 4.35, 3.56], [2.81, 9.09, 8.29], [9.77, 7.8, 6.53], [8.5, 4.04, 10.3], [7.52, 6.72, 5.95], [1.18, 0.15, 6.01], [2.91, 4.19, 0.74], [9.71, 1.16, 0.37], [6.37, 6.85, 3.52], [4.32, 7.27, 7.43], [0.15, 9.06, 10.4], [9.28, 10.26, 4.94], [0.48, 2.59, 6.44], [8.64, 6.93, 9.95], [3.02, 5.23, 8.27], [7.64, 10.51, 2.33], [2.54, 10.26, 3.33], [7.32, 8.23, 1.35], [2.7, 2.07, 4.18], [9.32, 2.18, 8.3], [8.31, 2.38, 2.91], [8.37, 8.13, 4.07], [3.24, 1.73, 10.35], [3.38, 9.19, 5.47], [4.89, 4.05, 9.97], [0.81, 8.31, 4.39], [8.56, 2.08, 5.87], [6.58, 8.33, 7.6], [6.68, 5.38, 8.49], [5.34, 7.67, 10.19], [7.75, 10.37, 9.82], [8.84, 5.61, 2.62], [6.87, 4.33, 3.34], [5.13, 5.74, 5.7], [0.51, 5.82, 0.78], [4.37, 6.14, 1.8], [4.43, 8.24, 3.06], [6.64, 2.42, 8.56], [10.24, 10.49, 2.44], [6.61, 2.79, 0.97], [1.18, 0.86, 8.88], [0.93, 3.65, 9.74], [5.8, 3.06, 5.83], [6.18, 9.25, 5.16], [1.38, 2.1, 1.68], [1.92, 6.9, 6.65], [2.98, 4.01, 5.7], [9.55, 5.03, 7.77], [0.65, 6.72, 8.73], [2.99, 9.91, 0.38], [6.08, 1.65, 3.92], [9.99, 3.54, 1.59], [9.12, 10.33, 7.41]], "Ti": [[6.17, 6.53, 7.14], [10.07, 0.78, 6.18], [0.14, 6.42, 6.9], [3.09, 3.73, 9.38], [7.84, 0.79, 8.38], [0.01, 2.01, 9.61], [1.22, 4.14, 1.51], [6.74, 3.94, 9.61], [4.65, 6.22, 3.66], [4.45, 2.71, 4.42], [7.86, 5.9, 4.09], [0.81, 7.7, 0.82], [2.55, 7.32, 8.49], [6.39, 1.26, 2.12], [2.67, 0.33, 5.07], [8.16, 4.05, 1.8], [5.2, 1.87, 7.31], [6.97, 7.01, 0.11], [2.85, 0.2, 9.31], [3.36, 5.68, 6.33], [9.97, 9.0, 3.6], [2.57, 8.32, 3.93], [9.58, 3.65, 6.55], [10.19, 1.77, 2.41], [1.34, 3.5, 4.82], [7.41, 2.88, 4.64]], "Zr": [[9.08, 9.73, 0.72], [8.05, 8.84, 6.13], [3.07, 0.95, 1.71], [9.93, 5.43, 9.74], [3.96, 8.11, 0.97], [4.85, 9.39, 6.97], [6.43, 8.97, 3.17], [4.87, 4.18, 1.44]]}}, "density": {"method": "The volume that VASP's r²SCAN+rVV10 gave after the learned potential's quench.", "known_error": "It was 4% from the measured density (root mean square) in 45 oxide glasses and dense films.", "g_per_cm3": 4.28}, "thermal_conductivity": {"method": "Calculated by the harmonic theory of Allen and Feldman, in r²SCAN+rVV10 without spin, by our plane-wave PAW DFT code. That relaxed the cell's atoms again at its volume, to 0.003 eV/Å, and found its force constants by perturbation theory, at 500 eV and Γ. They were interpolated to 4×4×4 wavevectors, with the long-ranged forces of the Born charges. A mode's diffusivity sums its couplings to the others by the heat flux, and we gave that sum's delta function a Gaussian's standard deviation of 1.2 meV, which is four spacings of the lower half of the modes. The modes have Bose–Einstein statistics, and the structure is frozen at every temperature. Anharmonicity, the long free paths of sound waves, any electrons' heat and a film's interfaces are left out.", "known_error": "It usually reads low, and it failed its check on films. For about 55 bulk oxide glasses at room temperature, it gave a median 0.8 of the measured value, and 0.65 to 1.1 for eight in ten. About a quarter of those were measured as diffusivities, which we multiplied by our own heat capacities. For 19 oxide and nitride films the median was 0.8 too, but that range was 0.5 to 1.6, and it predicted the changes between one laboratory's films no better than assuming none. In–Zn and In–Ga–Zn oxides read 0.45 to 0.75, and no oxide of Hf or Zr could be checked. Other temperatures are nearly unchecked, and the cold values can be much lower still, as Si₃N₄'s was at 100 K.", "cautions": ["Some of these results are doubtful; see the notes after them."], "at_300_k_w_per_m_k": 1.11, "along_x_y_and_z_at_300_k_w_per_m_k": [1.15, 1.08, 1.1], "by_temperature_w_per_m_k": {"100 K": 0.494, "150 K": 0.727, "200 K": 0.899, "250 K": 1.02, "300 K": 1.11, "400 K": 1.22, "500 K": 1.28, "600 K": 1.32}, "notes_on_the_results": {"cautions": ["In this cell, some interpolated modes away from Γ are imaginary, and are left out."]}}, "dielectric_response": {"method": "Perturbation theory in r²SCAN+rVV10 by our DFT code, on a shifted 2×2×2 mesh, with the ions' part from the harmonic modes at Γ. One soft mode can dominate that part in a cell.", "known_error": "These weren't themselves checked against measurements. In 356 oxide cells both constants were a median 2% above those of a method in VASP, whose static constant erred by about 25% against measured oxides. That one was 1.6 to 1.8 times too high for five of nine films with much La or Zr, and only 0.4 to 0.6 of the four highest measured constants, those of Nb₂O₅, SrTa₂O₆, LaLuO₃ and a bismuth borate.", "electronic_dielectric_constant": 5.33, "static_dielectric_constant": 45.8, "mean_born_charges_e": {"O": -2.63, "Ti": 5.17, "Zr": 5.56}}, "run_times": ["r²SCAN+rVV10 relaxation, perturbation theory with a field and Allen–Feldman sums in our DFT code (102 atoms): 543 s on 16 vCPUs (AMD EPYC)."]}